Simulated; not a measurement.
{"material": "amorphous SiO₂/largely crystalline HfO₂ with an oxide layer of 50% Ba and 50% Ga", "family": "dipole layers between amorphous silica and largely crystalline hafnia", "design": {"dopant": "Ga", "codopant": "Ba", "share": 50}, "added_cations_1e14_per_cm2": {"Ba": 3.63, "Ga": 3.63}, "method": "Learned potentials made this structure. NEP89 quenched the two films, and PET-MAD relaxed them, and then, with every mass set to 25 u, melted the middle of the stack at 5000 K, held it at 3200 K for 4.5 ps, cooled it to 1400 K in 9 ps and then to 100 K, and relaxed it. r²SCAN at 500 eV (PAW, Γ point, dipole correction) then relaxed it for up to 12 steps, towards 0.12 eV/Å. Atoms tagged 0 stayed where the potentials put them, and those tagged 2 moved as one body. The undoped stacks' and crystalline oxides' values were calculated beforehand in the DFT code, with the same PAW files. A threshold shift is the vacuum step of a blank, which is the same stack with a layer of HfO₂, less this stack's.", "check_against_measurements": "This method missed its check: for six elements, differences between mean shifts were 0.32 V off, where 0.25 was allowed and predicting no change gives 0.44. That supports a large change's direction, and not its size. The other quantities are unchecked. No measured shift was compared for Ba. No measured shift was compared for Ga.", "limits": "There is no silicon channel, gate metal or fixed charge, and the layer was put at the interface by hand. The potentials have no explicit long-range electrostatics. PET-MAD's energies favour large dipoles more than r²SCAN's do, so it probably exaggerates differences between layers. The slab's free faces can set its gap. The melt's height is fixed by an assumed volume for each oxide, which the added thickness mostly repeats.", "note": "This is one small glass. Its step scatters from glass to glass by 0.6 to 1.2 V, depending on the layer, so only the mean of many is a prediction. A state's shares are as the DFT code divides it among the atoms, and another division would give other shares.", "zero_of_the_shifts": "The blank only adds HfO₂ to HfO₂, which should shift nothing, yet its vacuum step lies 0.26 ± 0.05 V from that of the stack with no layer, for an unknown cause. So the zero of these shifts is unsure by about that much, and those from the blank were mostly more negative than the measured ones.", "threshold_shift_of_all_cells_V": {"mean": -0.695, "standard_error": 0.082, "cells": 128, "mean_from_the_stack_with_no_layer": -0.43}, "r2SCAN": {"vacuum_step_hafnia_less_silica_eV": -1.903, "slab_gap_eV": 4.328, "highest_filled_state_shares": {"Si": 0.02, "O": 0.95, "Hf": 0.01, "Ga": 0.01, "Ba": 0.0}, "lowest_empty_state_shares": {"Si": 0.01, "O": 0.51, "Hf": 0.39, "Ga": 0.05, "Ba": 0.04}, "threshold_shift_V": 0.21, "largest_force_left_eV_per_angstrom": 0.07, "dopants": {"Ba": {"effective_coordination_number": 6.35, "oxygen_bond_angstrom": 2.737, "share_of_its_oxygens_on_Si": 0.57, "share_of_its_oxygens_on_Hf": 0.39}, "Ga": {"effective_coordination_number": 4.04, "oxygen_bond_angstrom": 1.846, "share_of_its_oxygens_on_Si": 0.5, "share_of_its_oxygens_on_Hf": 0.36}}, "Si_O_Si_bridges": 42, "oxygens_on_one_Si": 12, "O_O_bonds": 0}, "structure_from_the_learned_potentials": {"cell_angstrom": [10.5, 10.5, 29.0], "elements": "Si O O O O O Si O O O O O Si Si O Si O O O Si O O O Si O Si Si Si O O Si Si O Si Si Si O O O Si Si O Si O O Si O O O O O Si O Si O O O O Si O Si O Si O O O O O O O O O O O O O O O Hf Hf O O O O O Hf Hf Hf Hf O O O O O O O Hf O Hf Hf O Hf O Hf Hf O O O O O Hf O O O O O O Hf O O O Hf O O Hf Hf O Hf O O Hf O Hf Hf O Hf O O O O O O Hf Hf Ga Ba O O O O O Ga Ba Ba Ga O O Ba Ga O O O", "tags": "110111110011111110000100100001110110001000001000001010101010001011100111111222121221212111212211212222212221112112122112121111122212212211122211111111111111111111", "positions_angstrom": [[9.674, 2.192, 11.762], [9.782, 3.81, 12.066], [5.498, 1.942, 7.732], [4.484, 7.812, 12.508], [8.072, 1.851, 12.016], [3.843, 7.202, 10.07], [2.468, 6.579, 9.476], [10.369, 9.458, 15.65], [8.62, 5.064, 6.633], [3.021, 6.167, 7.939], [4.482, 6.826, 15.192], [8.845, 6.292, 11.672], [6.91, 9.409, 10.478], [6.794, 2.765, 12.571], [2.338, 6.2, 13.514], [8.69, 4.932, 12.522], [6.349, 6.642, 10.912], [2.45, 4.68, 5.73], [6.457, 4.384, 7.961], [3.416, 8.642, 6.194], [3.221, 0.674, 7.372], [8.243, 5.968, 9.159], [1.993, 8.897, 6.989], [6.089, 3.212, 6.91], [8.988, 8.963, 20.204], [8.752, 9.887, 7.255], [2.376, 6.126, 6.424], [6.188, 8.374, 7.744], [5.011, 3.895, 5.907], [3.915, 1.494, 9.83], [2.658, 5.143, 12.232], [5.087, 1.13, 10.908], [9.232, 0.253, 5.955], [7.91, 6.85, 10.48], [0.508, 8.028, 16.138], [0.744, 7.982, 7.516], [3.233, 3.182, 7.725], [9.786, 8.64, 7.427], [1.175, 7.528, 9.059], [7.53, 5.58, 7.748], [8.826, 3.444, 6.534], [0.48, 1.343, 7.572], [0.002, 1.269, 6.013], [3.533, 9.895, 5.163], [1.982, 5.599, 10.746], [3.462, 3.5, 6.126], [7.404, 2.807, 6.062], [4.726, 8.61, 7.127], [8.807, 0.345, 8.574], [3.287, 2.171, 5.219], [4.264, 5.332, 11.924], [3.953, 1.818, 8.274], [2.288, 3.716, 12.836], [2.821, 0.724, 5.766], [2.522, 5.406, 16.054], [9.991, 2.781, 5.606], [6.397, 0.45, 10.216], [9.069, 2.975, 8.076], [4.787, 6.768, 11.34], [6.768, 6.92, 7.326], [9.789, 1.638, 8.633], [0.836, 6.633, 6.586], [2.881, 6.638, 14.993], [7.237, 9.408, 7.081], [10.463, 1.334, 12.852], [10.131, 1.879, 10.206], [0.686, 7.955, 17.773], [3.229, 7.18, 5.512], [1.272, 0.677, 5.252], [8.254, 8.456, 10.269], [7.2, 4.32, 12.334], [5.999, 8.694, 9.313], [1.333, 3.724, 17.975], [9.162, 5.405, 20.175], [8.97, 1.791, 20.071], [10.141, 5.408, 23.788], [2.084, 5.414, 23.827], [7.652, 3.666, 22.019], [2.328, 1.887, 18.095], [0.936, 0.159, 23.408], [3.598, 0.138, 18.223], [10.179, 3.658, 21.83], [2.085, 8.908, 23.827], [9.097, 1.701, 16.366], [4.886, 5.42, 23.769], [10.349, 0.147, 19.778], [3.517, 8.913, 22.292], [0.118, 3.85, 19.668], [2.782, 5.262, 18.089], [3.255, 7.274, 18.25], [4.887, 1.919, 23.77], [6.593, 0.481, 18.524], [10.178, 7.16, 21.831], [4.927, 7.165, 21.81], [1.084, 1.944, 19.771], [6.685, 3.298, 18.504], [8.769, 5.416, 22.315], [4.896, 5.446, 18.03], [8.769, 1.916, 22.314], [0.937, 7.161, 23.409], [7.654, 7.168, 22.019], [6.177, 0.168, 23.402], [4.886, 8.917, 23.766], [2.362, 8.998, 18.612], [0.938, 3.66, 23.409], [2.398, 0.16, 22.009], [4.926, 3.663, 21.814], [1.074, 0.084, 18.08], [8.579, 7.174, 18.398], [1.088, 5.688, 19.438], [6.179, 3.667, 23.402], [9.206, 3.728, 18.25], [9.056, 10.427, 18.168], [7.326, 5.418, 23.832], [4.182, 1.939, 20.134], [2.401, 3.663, 22.012], [10.142, 8.916, 23.786], [7.573, 8.991, 18.59], [6.384, 5.584, 19.949], [2.088, 1.909, 23.827], [6.243, 8.802, 20.016], [6.179, 7.168, 23.399], [3.681, 5.358, 20.154], [5.929, 8.125, 17.627], [4.998, 7.088, 19.469], [7.776, 5.217, 18.519], [1.032, 8.911, 20.096], [3.518, 1.912, 22.295], [7.329, 1.919, 23.837], [7.65, 0.169, 22.02], [5.046, 3.86, 19.597], [7.326, 8.919, 23.833], [3.517, 5.415, 22.294], [4.997, 0.084, 19.706], [2.398, 7.163, 22.008], [8.768, 8.918, 22.313], [3.755, 8.912, 20.146], [10.168, 6.734, 15.734], [3.791, 3.314, 17.988], [4.925, 0.166, 21.814], [10.146, 1.91, 23.783], [10.177, 0.156, 21.828], [10.244, 7.232, 19.666], [8.14, 1.871, 18.199], [5.179, 9.363, 12.999], [0.295, 3.969, 15.356], [7.531, 5.346, 16.549], [4.346, 0.227, 12.039], [8.866, 5.22, 14.088], [6.492, 2.379, 14.088], [5.534, 2.518, 11.58], [5.686, 8.14, 15.75], [5.386, 4.242, 15.627], [2.405, 1.316, 13.435], [8.385, 6.471, 15.368], [7.448, 7.985, 15.171], [5.325, 9.675, 14.777], [8.091, 0.026, 14.186], [0.054, 0.558, 16.541], [6.802, 9.338, 12.104], [1.58, 1.658, 16.174], [2.03, 7.959, 15.502]]}, "structure_after_r2SCAN": {"cell_angstrom": [10.5, 10.5, 29.0], "elements": "Si O O O O O Si O O O O O Si Si O Si O O O Si O O O Si O Si Si Si O O Si Si O Si Si Si O O O Si Si O Si O O Si O O O O O Si O Si O O O O Si O Si O Si O O O O O O O O O O O O O O O Hf Hf O O O O O Hf Hf Hf Hf O O O O O O O Hf O Hf Hf O Hf O Hf Hf O O O O O Hf O O O O O O Hf O O O Hf O O Hf Hf O Hf O O Hf O Hf Hf O Hf O O O O O O Hf Hf Ga Ba O O O O O Ga Ba Ba Ga O O Ba Ga O O O", "tags": "110111110011111110000100100001110110001000001000001010101010001011100111111222121221212111212211212222212221112112122112121111122212212211122211111111111111111111", "positions_angstrom": [[9.839, 2.315, 11.64], [9.953, 3.942, 11.823], [5.498, 1.942, 7.732], [4.656, 7.9, 12.362], [8.242, 1.965, 11.792], [3.865, 7.29, 10.002], [2.499, 6.622, 9.436], [10.858, 9.647, 15.242], [8.62, 5.064, 6.633], [3.021, 6.167, 7.939], [4.924, 6.914, 14.87], [8.962, 6.439, 11.562], [7.036, 9.479, 10.342], [6.979, 2.845, 12.39], [2.604, 6.274, 13.3], [8.874, 5.04, 12.353], [6.458, 6.701, 10.763], [2.45, 4.68, 5.73], [6.457, 4.384, 7.961], [3.416, 8.642, 6.194], [3.221, 0.674, 7.372], [8.34, 5.944, 9.102], [1.993, 8.897, 6.989], [6.089, 3.212, 6.91], [9.53, 9.15, 19.808], [8.752, 9.887, 7.255], [2.376, 6.126, 6.424], [6.188, 8.374, 7.744], [5.011, 3.895, 5.907], [3.973, 1.507, 9.834], [2.848, 5.163, 12.068], [5.251, 1.199, 10.807], [9.232, 0.253, 5.955], [8.014, 6.919, 10.349], [0.983, 8.22, 15.746], [0.744, 7.982, 7.516], [3.233, 3.182, 7.725], [9.786, 8.64, 7.427], [1.187, 7.552, 9.06], [7.53, 5.58, 7.748], [8.826, 3.444, 6.534], [0.48, 1.343, 7.572], [0.002, 1.269, 6.013], [3.533, 9.895, 5.163], [2.073, 5.588, 10.654], [3.462, 3.5, 6.126], [7.404, 2.807, 6.062], [4.726, 8.61, 7.127], [8.807, 0.345, 8.574], [3.287, 2.171, 5.219], [4.438, 5.368, 11.724], [3.953, 1.818, 8.274], [2.464, 3.756, 12.706], [2.821, 0.724, 5.766], [2.944, 5.585, 15.758], [9.991, 2.781, 5.606], [6.539, 0.524, 10.091], [9.069, 2.975, 8.076], [4.9, 6.845, 11.19], [6.768, 6.92, 7.326], [9.789, 1.638, 8.633], [0.836, 6.633, 6.586], [3.314, 6.778, 14.684], [7.237, 9.408, 7.081], [10.591, 1.524, 12.8], [10.314, 1.877, 10.14], [1.169, 8.131, 17.377], [3.229, 7.18, 5.512], [1.272, 0.677, 5.252], [8.338, 8.501, 10.024], [7.378, 4.416, 12.238], [5.996, 8.757, 9.301], [1.825, 3.882, 17.6], [9.693, 5.588, 19.79], [9.514, 1.99, 19.671], [10.704, 5.599, 23.386], [2.647, 5.605, 23.426], [8.216, 3.857, 21.618], [2.819, 2.062, 17.664], [1.499, 0.35, 23.006], [4.109, 0.328, 17.819], [10.742, 3.849, 21.429], [2.649, 9.098, 23.426], [9.56, 1.879, 15.989], [5.449, 5.611, 23.367], [10.886, 0.325, 19.375], [4.08, 9.104, 21.891], [0.618, 4.001, 19.267], [3.262, 5.43, 17.752], [3.746, 7.443, 17.87], [5.451, 2.11, 23.369], [7.11, 0.649, 18.118], [10.741, 7.351, 21.43], [5.49, 7.356, 21.409], [1.617, 2.094, 19.366], [7.19, 3.478, 18.137], [9.332, 5.607, 21.914], [5.377, 5.61, 17.682], [9.332, 2.107, 21.913], [1.5, 7.352, 23.008], [8.218, 7.359, 21.618], [6.74, 0.359, 23.001], [5.449, 9.108, 23.365], [2.89, 9.179, 18.192], [1.501, 3.85, 23.008], [2.961, 0.351, 21.608], [5.489, 3.854, 21.413], [1.578, 0.253, 17.655], [9.097, 7.357, 18.025], [1.593, 5.855, 19.064], [6.742, 3.858, 23.001], [9.705, 3.907, 17.852], [9.568, 10.608, 17.783], [7.889, 5.609, 23.43], [4.725, 2.118, 19.75], [2.964, 3.854, 21.611], [10.705, 9.107, 23.385], [8.094, 9.168, 18.247], [6.888, 5.761, 19.584], [2.651, 2.1, 23.425], [6.786, 9.017, 19.678], [6.742, 7.358, 22.998], [4.187, 5.534, 19.786], [6.394, 8.253, 17.359], [5.505, 7.272, 19.102], [8.288, 5.393, 18.184], [1.573, 9.097, 19.685], [4.081, 2.103, 21.894], [7.892, 2.11, 23.436], [8.214, 0.36, 21.619], [5.552, 4.037, 19.207], [7.889, 9.11, 23.431], [4.08, 5.606, 21.893], [5.514, 0.27, 19.296], [2.961, 7.354, 21.606], [9.332, 9.109, 21.912], [4.282, 9.105, 19.733], [10.632, 6.946, 15.306], [4.285, 3.479, 17.603], [5.488, 0.357, 21.412], [10.709, 2.101, 23.382], [10.74, 0.347, 21.426], [10.78, 7.413, 19.261], [8.638, 2.058, 17.812], [5.438, 9.407, 12.882], [0.777, 4.148, 14.922], [7.936, 5.594, 16.265], [4.602, 0.285, 11.971], [9.159, 5.311, 13.898], [6.733, 2.4, 13.896], [5.701, 2.616, 11.421], [6.097, 8.22, 15.513], [5.856, 4.371, 15.356], [2.566, 1.277, 13.155], [8.829, 6.679, 15.094], [7.87, 8.186, 14.939], [5.624, 9.76, 14.638], [8.392, 0.176, 13.976], [0.512, 0.734, 16.148], [7.043, 9.394, 11.965], [2.042, 1.824, 15.765], [2.52, 8.152, 15.143]]}, "run_times": ["melt and quench of 2 cells with the learned potential PET-MAD, 64 runs (162 atoms): 2,363 to 5,085 s each on 4 vCPUs (AMD EPYC, Intel Xeon).", "r²SCAN relaxation, 128 runs (162 atoms): 105 to 721 s each on 16 vCPUs (AMD EPYC, Intel Xeon).", "HSE06 single point, 4 runs (162 atoms): 420 to 1,134 s each on 16 vCPUs (AMD EPYC, Intel Xeon)."]}